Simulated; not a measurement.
{"series": "On surfaces of AlF₃, a metal atom takes 2 acac in exchange for the surface's halide", "what_changes": "the face or the site", "about": "These values are gathered from the members' own records, and the series may have further members that aren't given here. A pair of members is compared in the methods that have both. The methods disagree on it if two put it in opposite orders, each by more than any stated margin, and it's otherwise too close to tell if one is within that margin. Signs are counted likewise. A percentage is null where the mean size is within the margin. Agreement between methods doesn't show that they're right.", "quantities": [{"quantity": "the energy to take up the last ligand from its acid, in eV", "methods_and_checks": ["A model of a step in thermal atomic layer etching. Materials and reagents are varied systematically, so this pair needn't be a known or workable etch. Each value is the energy of its equation's right side less the left, so a large positive one is a very unfavourable step. What isn't in square brackets is a gas. Each gas is the one written molecule, though some would condense or form dimers, as those of Al and Ga do strongly. Plane-wave PAW DFT, with no zero-point terms. Learned potentials proposed the structures, r²SCAN+rVV10 converged them, and any other method is a single point on those. RPBE has no dispersion term, so can put a state that dispersion binds, as it does a large adsorbed molecule, far too high. This sort missed our check against the temperatures at which chlorosilanes and TiCl₄ begin to etch fluoride powders, which tests only an order. Over 17 cases, the energy of an atom's whole removal from one flat face in r²SCAN+rVV10 put 28 of 38 like pairs (74%) in the measured order, where the mark was 75% and chance gives 50%. Those cases rest on seven slabs, and no other ligand or sort of surface was tested. With two or more ligands on the atom, one search alone can miss a far lower form. "], "members": [{"member": "amorphous AlF₃", "note": "[Al with 1 acac] + Hacac → [Al with 2 acac] + HF. With 2 acac, 1 of the surface's own F has gone to a new site, and that state's energy includes this, on which the methods can differ much. acac is acetylacetonate. Its own record lists a doubt.", "r²SCAN+rVV10": -0.58, "HSE06-D3(BJ)": -0.69, "rev-vdW-DF2": -0.49, "RPBE": 0.63, "ωB97M-V": -0.71}, {"member": "α-AlF₃(01-12) at its fivefold site", "note": "[Al with 1 acac] + Hacac → [Al with 2 acac] + HF. acac is acetylacetonate. By a learned potential, the surface with 2 acac on its Al atom and 2 F fewer is metastable by about 1.4 eV.", "r²SCAN+rVV10": 0.24, "HSE06-D3(BJ)": 0.41, "rev-vdW-DF2": 0.44, "RPBE": 1.91, "ωB97M-V": 0.08}, {"member": "α-AlF₃(01-12) at its sixfold site", "note": "[Al with 1 acac] + Hacac → [Al with 2 acac] + HF. acac is acetylacetonate. By a learned potential, the surface with 2 acac on its Al atom and 2 F fewer is metastable by about 1.1 eV.", "r²SCAN+rVV10": -0.09, "HSE06-D3(BJ)": 0.11, "rev-vdW-DF2": 0.11, "RPBE": 1.65, "ωB97M-V": -0.26}, {"member": "α-AlF₃(01-12) with one added AlF₃ unit", "note": "[Al with 1 acac] + Hacac → [Al with 2 acac] + HF. acac is acetylacetonate. By a learned potential, the surface with 2 acac on its Al atom and 2 F fewer is metastable by about 0.3 eV.", "r²SCAN+rVV10": -0.58, "HSE06-D3(BJ)": -0.76, "rev-vdW-DF2": -0.59, "RPBE": -0.62, "ωB97M-V": -0.64}, {"member": "α-AlF₃(11-20)", "note": "[Al with 1 acac] + Hacac → [Al with 2 acac] + HF. acac is acetylacetonate. By a learned potential, the surface with 2 acac on its Al atom and 2 F fewer is metastable by about 0.9 eV.", "r²SCAN+rVV10": -0.37, "HSE06-D3(BJ)": -0.34, "rev-vdW-DF2": -0.2, "RPBE": 0.87, "ωB97M-V": -0.47}], "agreement": {"margin": 0.03, "all methods but RPBE": {"on_each_member's_sign": {"agree": 4, "disagree": 1}, "on_each_pair's_order": {"agree": 9, "disagree": 1}}, "all methods": {"on_each_member's_sign": {"agree": 2, "disagree": 3}, "on_each_pair's_order": {"agree": 9, "disagree": 1}}, "HSE06-D3(BJ) against r²SCAN+rVV10": {"on_each_member's_sign": {"agree": 4, "disagree": 1}, "on_each_pair's_order": {"agree": 9, "disagree": 0, "too_close_to_tell": 1}, "mean_difference": 0.022, "mean_absolute_difference_as_percent_of_the_mean_size": 37.1, "mean_absolute_difference_in_changes_between_members_as_percent_of_their_mean_size": 48.8}, "rev-vdW-DF2 against r²SCAN+rVV10": {"on_each_member's_sign": {"agree": 4, "disagree": 1}, "on_each_pair's_order": {"agree": 9, "disagree": 0, "too_close_to_tell": 1}, "mean_difference": 0.13, "mean_absolute_difference_as_percent_of_the_mean_size": 36.0, "mean_absolute_difference_in_changes_between_members_as_percent_of_their_mean_size": 24.9}, "ωB97M-V against r²SCAN+rVV10": {"on_each_member's_sign": {"agree": 5, "disagree": 0}, "on_each_pair's_order": {"agree": 9, "disagree": 0, "too_close_to_tell": 1}, "mean_difference": -0.124, "mean_absolute_difference_as_percent_of_the_mean_size": 33.3, "mean_absolute_difference_in_changes_between_members_as_percent_of_their_mean_size": 13.1}, "RPBE against r²SCAN+rVV10": {"on_each_member's_sign": {"agree": 2, "disagree": 3}, "on_each_pair's_order": {"agree": 9, "disagree": 0, "too_close_to_tell": 1}, "mean_difference": 1.16, "mean_absolute_difference_as_percent_of_the_mean_size": 317.2, "mean_absolute_difference_in_changes_between_members_as_percent_of_their_mean_size": 188.7}}}, {"quantity": "the energy for the atom to leave with its ligands, in eV", "methods_and_checks": ["A model of a step in thermal atomic layer etching. Materials and reagents are varied systematically, so this pair needn't be a known or workable etch. Each value is the energy of its equation's right side less the left, so a large positive one is a very unfavourable step. What isn't in square brackets is a gas. Each gas is the one written molecule, though some would condense or form dimers, as those of Al and Ga do strongly. Plane-wave PAW DFT, with no zero-point terms. Learned potentials proposed the structures, r²SCAN+rVV10 converged them, and any other method is a single point on those. RPBE has no dispersion term, so can put a state that dispersion binds, as it does a large adsorbed molecule, far too high. This sort missed our check against the temperatures at which chlorosilanes and TiCl₄ begin to etch fluoride powders, which tests only an order. Over 17 cases, the energy of an atom's whole removal from one flat face in r²SCAN+rVV10 put 28 of 38 like pairs (74%) in the measured order, where the mark was 75% and chance gives 50%. Those cases rest on seven slabs, and no other ligand or sort of surface was tested. With two or more ligands on the atom, one search alone can miss a far lower form. "], "members": [{"member": "amorphous AlF₃", "note": "[Al with 2 acac] → [vacancy] + AlF(acac)₂. With 2 acac, 1 of the surface's own F has gone to a new site, and that state's energy includes this, on which the methods can differ much. Its own record lists a doubt.", "r²SCAN+rVV10": 4.33, "HSE06-D3(BJ)": 3.98, "rev-vdW-DF2": 3.69, "RPBE": 1.21, "ωB97M-V": 4.3}, {"member": "α-AlF₃(01-12) at its fivefold site", "note": "[Al with 2 acac] → [vacancy] + AlF(acac)₂. By a learned potential, the surface with 2 acac on its Al atom and 2 F fewer is metastable by about 1.4 eV. In r²SCAN+rVV10 the vacancy can heal by 0.7 eV.", "r²SCAN+rVV10": 5.58, "HSE06-D3(BJ)": 4.92, "rev-vdW-DF2": 4.48, "RPBE": 1.01, "ωB97M-V": 5.52}, {"member": "α-AlF₃(01-12) at its sixfold site", "note": "[Al with 2 acac] → [vacancy] + AlF(acac)₂. By a learned potential, the surface with 2 acac on its Al atom and 2 F fewer is metastable by about 1.1 eV. In r²SCAN+rVV10 the vacancy can heal by 0.8 eV.", "r²SCAN+rVV10": 5.99, "HSE06-D3(BJ)": 5.32, "rev-vdW-DF2": 4.89, "RPBE": 1.39, "ωB97M-V": 5.93}, {"member": "α-AlF₃(01-12) with one added AlF₃ unit", "note": "[Al with 2 acac] → [vacancy] + AlF(acac)₂. By a learned potential, the surface with 2 acac on its Al atom and 2 F fewer is metastable by about 0.3 eV.", "r²SCAN+rVV10": 3.78, "HSE06-D3(BJ)": 3.52, "rev-vdW-DF2": 3.2, "RPBE": 1.4, "ωB97M-V": 3.71}, {"member": "α-AlF₃(11-20)", "note": "[Al with 2 acac] → [vacancy] + AlF(acac)₂. By a learned potential, the surface with 2 acac on its Al atom and 2 F fewer is metastable by about 0.9 eV. In r²SCAN+rVV10 the vacancy can heal by 0.9 eV.", "r²SCAN+rVV10": 5.05, "HSE06-D3(BJ)": 4.67, "rev-vdW-DF2": 4.16, "RPBE": 1.47, "ωB97M-V": 4.93}], "agreement": {"margin": 0.03, "all methods but RPBE": {"on_each_member's_sign": {"agree": 5, "disagree": 0}, "on_each_pair's_order": {"agree": 10, "disagree": 0}}, "all methods": {"on_each_member's_sign": {"agree": 5, "disagree": 0}, "on_each_pair's_order": {"agree": 4, "disagree": 5, "too_close_to_tell": 1}}, "HSE06-D3(BJ) against r²SCAN+rVV10": {"on_each_member's_sign": {"agree": 5, "disagree": 0}, "on_each_pair's_order": {"agree": 10, "disagree": 0}, "mean_difference": -0.464, "mean_absolute_difference_as_percent_of_the_mean_size": 9.4, "mean_absolute_difference_in_changes_between_members_as_percent_of_their_mean_size": 19.9}, "rev-vdW-DF2 against r²SCAN+rVV10": {"on_each_member's_sign": {"agree": 5, "disagree": 0}, "on_each_pair's_order": {"agree": 10, "disagree": 0}, "mean_difference": -0.862, "mean_absolute_difference_as_percent_of_the_mean_size": 17.4, "mean_absolute_difference_in_changes_between_members_as_percent_of_their_mean_size": 26.5}, "ωB97M-V against r²SCAN+rVV10": {"on_each_member's_sign": {"agree": 5, "disagree": 0}, "on_each_pair's_order": {"agree": 10, "disagree": 0}, "mean_difference": -0.068, "mean_absolute_difference_as_percent_of_the_mean_size": 1.4, "mean_absolute_difference_in_changes_between_members_as_percent_of_their_mean_size": 3.4}, "RPBE against r²SCAN+rVV10": {"on_each_member's_sign": {"agree": 5, "disagree": 0}, "on_each_pair's_order": {"agree": 4, "disagree": 5, "too_close_to_tell": 1}, "mean_difference": -3.65, "mean_absolute_difference_as_percent_of_the_mean_size": 73.8, "mean_absolute_difference_in_changes_between_members_as_percent_of_their_mean_size": 103.9}}}, {"quantity": "the energy of the whole removal from this site, in eV", "methods_and_checks": ["A model of a step in thermal atomic layer etching. Materials and reagents are varied systematically, so this pair needn't be a known or workable etch. Each value is the energy of its equation's right side less the left, so a large positive one is a very unfavourable step. What isn't in square brackets is a gas. Each gas is the one written molecule, though some would condense or form dimers, as those of Al and Ga do strongly. Plane-wave PAW DFT, with no zero-point terms. Learned potentials proposed the structures, r²SCAN+rVV10 converged them, and any other method is a single point on those. RPBE has no dispersion term, so can put a state that dispersion binds, as it does a large adsorbed molecule, far too high. This sort missed our check against the temperatures at which chlorosilanes and TiCl₄ begin to etch fluoride powders, which tests only an order. Over 17 cases, the energy of an atom's whole removal from one flat face in r²SCAN+rVV10 put 28 of 38 like pairs (74%) in the measured order, where the mark was 75% and chance gives 50%. Those cases rest on seven slabs, and no other ligand or sort of surface was tested. With two or more ligands on the atom, one search alone can miss a far lower form. "], "members": [{"member": "amorphous AlF₃", "note": "[surface] + 2 Hacac → [vacancy] + AlF(acac)₂ + 2 HF. Its own record lists a doubt.", "r²SCAN+rVV10": 3.28, "HSE06-D3(BJ)": 2.83, "rev-vdW-DF2": 2.82, "RPBE": 1.91, "ωB97M-V": 3.02}, {"member": "α-AlF₃(01-12) at its fivefold site", "note": "[surface] + 2 Hacac → [vacancy] + AlF(acac)₂ + 2 HF. In r²SCAN+rVV10 the vacancy can heal by 0.7 eV.", "r²SCAN+rVV10": 4.58, "HSE06-D3(BJ)": 4.13, "rev-vdW-DF2": 3.89, "RPBE": 2.72, "ωB97M-V": 4.28}, {"member": "α-AlF₃(01-12) at its sixfold site", "note": "[surface] + 2 Hacac → [vacancy] + AlF(acac)₂ + 2 HF. In r²SCAN+rVV10 the vacancy can heal by 0.8 eV.", "r²SCAN+rVV10": 4.65, "HSE06-D3(BJ)": 4.2, "rev-vdW-DF2": 3.95, "RPBE": 2.8, "ωB97M-V": 4.34}, {"member": "α-AlF₃(01-12) with one added AlF₃ unit", "note": "[surface] + 2 Hacac → [vacancy] + AlF(acac)₂ + 2 HF.", "r²SCAN+rVV10": 2.4, "HSE06-D3(BJ)": 2.09, "rev-vdW-DF2": 1.99, "RPBE": 1.3, "ωB97M-V": 2.14}, {"member": "α-AlF₃(11-20)", "note": "[surface] + 2 Hacac → [vacancy] + AlF(acac)₂ + 2 HF. In r²SCAN+rVV10 the vacancy can heal by 0.9 eV.", "r²SCAN+rVV10": 3.17, "HSE06-D3(BJ)": 2.81, "rev-vdW-DF2": 2.66, "RPBE": 1.72, "ωB97M-V": 2.88}], "agreement": {"margin": 0.03, "all methods but RPBE": {"on_each_member's_sign": {"agree": 5, "disagree": 0}, "on_each_pair's_order": {"agree": 9, "disagree": 0, "too_close_to_tell": 1}}, "all methods": {"on_each_member's_sign": {"agree": 5, "disagree": 0}, "on_each_pair's_order": {"agree": 9, "disagree": 0, "too_close_to_tell": 1}}, "HSE06-D3(BJ) against r²SCAN+rVV10": {"on_each_member's_sign": {"agree": 5, "disagree": 0}, "on_each_pair's_order": {"agree": 9, "disagree": 0, "too_close_to_tell": 1}, "mean_difference": -0.404, "mean_absolute_difference_as_percent_of_the_mean_size": 11.2, "mean_absolute_difference_in_changes_between_members_as_percent_of_their_mean_size": 6.3}, "rev-vdW-DF2 against r²SCAN+rVV10": {"on_each_member's_sign": {"agree": 5, "disagree": 0}, "on_each_pair's_order": {"agree": 10, "disagree": 0}, "mean_difference": -0.554, "mean_absolute_difference_as_percent_of_the_mean_size": 15.3, "mean_absolute_difference_in_changes_between_members_as_percent_of_their_mean_size": 13.7}, "ωB97M-V against r²SCAN+rVV10": {"on_each_member's_sign": {"agree": 5, "disagree": 0}, "on_each_pair's_order": {"agree": 10, "disagree": 0}, "mean_difference": -0.284, "mean_absolute_difference_as_percent_of_the_mean_size": 7.9, "mean_absolute_difference_in_changes_between_members_as_percent_of_their_mean_size": 2.4}, "RPBE against r²SCAN+rVV10": {"on_each_member's_sign": {"agree": 5, "disagree": 0}, "on_each_pair's_order": {"agree": 10, "disagree": 0}, "mean_difference": -1.53, "mean_absolute_difference_as_percent_of_the_mean_size": 42.2, "mean_absolute_difference_in_changes_between_members_as_percent_of_their_mean_size": 33.8}}}, {"quantity": "the energy to take up the last ligand from another reagent, in eV", "methods_and_checks": ["A model of a step in thermal atomic layer etching. Materials and reagents are varied systematically, so this pair needn't be a known or workable etch. Each value is the energy of its equation's right side less the left, so a large positive one is a very unfavourable step. What isn't in square brackets is a gas. Each gas is the one written molecule, though some would condense or form dimers, as those of Al and Ga do strongly. Plane-wave PAW DFT, with no zero-point terms. Learned potentials proposed the structures, r²SCAN+rVV10 converged them, and any other method is a single point on those. RPBE has no dispersion term, so can put a state that dispersion binds, as it does a large adsorbed molecule, far too high. This sort missed our check against the temperatures at which chlorosilanes and TiCl₄ begin to etch fluoride powders, which tests only an order. Over 17 cases, the energy of an atom's whole removal from one flat face in r²SCAN+rVV10 put 28 of 38 like pairs (74%) in the measured order, where the mark was 75% and chance gives 50%. Those cases rest on seven slabs, and no other ligand or sort of surface was tested. With two or more ligands on the atom, one search alone can miss a far lower form. "], "members": [{"member": "amorphous AlF₃", "note": "[Al with 1 acac] + Sn(acac)₂ → [Al with 2 acac] + SnF(acac). With 2 acac, 1 of the surface's own F has gone to a new site, and that state's energy includes this, on which the methods can differ much. Its own record lists a doubt.", "r²SCAN+rVV10": -0.81, "HSE06-D3(BJ)": -0.92, "rev-vdW-DF2": -0.75, "RPBE": 0.07, "ωB97M-V": -0.86}, {"member": "α-AlF₃(01-12) at its fivefold site", "note": "[Al with 1 acac] + Sn(acac)₂ → [Al with 2 acac] + SnF(acac). By a learned potential, the surface with 2 acac on its Al atom and 2 F fewer is metastable by about 1.4 eV.", "r²SCAN+rVV10": 0.01, "HSE06-D3(BJ)": 0.18, "rev-vdW-DF2": 0.18, "RPBE": 1.35, "ωB97M-V": -0.07}, {"member": "α-AlF₃(01-12) at its sixfold site", "note": "[Al with 1 acac] + Sn(acac)₂ → [Al with 2 acac] + SnF(acac). By a learned potential, the surface with 2 acac on its Al atom and 2 F fewer is metastable by about 1.1 eV.", "r²SCAN+rVV10": -0.32, "HSE06-D3(BJ)": -0.12, "rev-vdW-DF2": -0.16, "RPBE": 1.09, "ωB97M-V": -0.4}, {"member": "α-AlF₃(01-12) with one added AlF₃ unit", "note": "[Al with 1 acac] + Sn(acac)₂ → [Al with 2 acac] + SnF(acac). By a learned potential, the surface with 2 acac on its Al atom and 2 F fewer is metastable by about 0.3 eV.", "r²SCAN+rVV10": -0.8, "HSE06-D3(BJ)": -0.99, "rev-vdW-DF2": -0.85, "RPBE": -1.19, "ωB97M-V": -0.79}, {"member": "α-AlF₃(11-20)", "note": "[Al with 1 acac] + Sn(acac)₂ → [Al with 2 acac] + SnF(acac). By a learned potential, the surface with 2 acac on its Al atom and 2 F fewer is metastable by about 0.9 eV.", "r²SCAN+rVV10": -0.6, "HSE06-D3(BJ)": -0.57, "rev-vdW-DF2": -0.46, "RPBE": 0.3, "ωB97M-V": -0.62}], "agreement": {"margin": 0.03, "all methods but RPBE": {"on_each_member's_sign": {"agree": 4, "disagree": 1}, "on_each_pair's_order": {"agree": 9, "disagree": 1}}, "all methods": {"on_each_member's_sign": {"agree": 1, "disagree": 4}, "on_each_pair's_order": {"agree": 9, "disagree": 1}}, "HSE06-D3(BJ) against r²SCAN+rVV10": {"on_each_member's_sign": {"agree": 4, "disagree": 0, "too_close_to_tell": 1}, "on_each_pair's_order": {"agree": 9, "disagree": 0, "too_close_to_tell": 1}, "mean_difference": 0.02, "mean_absolute_difference_as_percent_of_the_mean_size": 27.6, "mean_absolute_difference_in_changes_between_members_as_percent_of_their_mean_size": 50.0}, "rev-vdW-DF2 against r²SCAN+rVV10": {"on_each_member's_sign": {"agree": 4, "disagree": 0, "too_close_to_tell": 1}, "on_each_pair's_order": {"agree": 9, "disagree": 0, "too_close_to_tell": 1}, "mean_difference": 0.096, "mean_absolute_difference_as_percent_of_the_mean_size": 22.8, "mean_absolute_difference_in_changes_between_members_as_percent_of_their_mean_size": 25.5}, "ωB97M-V against r²SCAN+rVV10": {"on_each_member's_sign": {"agree": 4, "disagree": 0, "too_close_to_tell": 1}, "on_each_pair's_order": {"agree": 9, "disagree": 0, "too_close_to_tell": 1}, "mean_difference": -0.044, "mean_absolute_difference_as_percent_of_the_mean_size": 9.4, "mean_absolute_difference_in_changes_between_members_as_percent_of_their_mean_size": 11.3}, "RPBE against r²SCAN+rVV10": {"on_each_member's_sign": {"agree": 1, "disagree": 3, "too_close_to_tell": 1}, "on_each_pair's_order": {"agree": 9, "disagree": 0, "too_close_to_tell": 1}, "mean_difference": 0.828, "mean_absolute_difference_as_percent_of_the_mean_size": 193.7, "mean_absolute_difference_in_changes_between_members_as_percent_of_their_mean_size": 191.5}}}, {"quantity": "the energy of the whole removal from this site by that reagent, in eV", "methods_and_checks": ["A model of a step in thermal atomic layer etching. Materials and reagents are varied systematically, so this pair needn't be a known or workable etch. Each value is the energy of its equation's right side less the left, so a large positive one is a very unfavourable step. What isn't in square brackets is a gas. Each gas is the one written molecule, though some would condense or form dimers, as those of Al and Ga do strongly. Plane-wave PAW DFT, with no zero-point terms. Learned potentials proposed the structures, r²SCAN+rVV10 converged them, and any other method is a single point on those. RPBE has no dispersion term, so can put a state that dispersion binds, as it does a large adsorbed molecule, far too high. This sort missed our check against the temperatures at which chlorosilanes and TiCl₄ begin to etch fluoride powders, which tests only an order. Over 17 cases, the energy of an atom's whole removal from one flat face in r²SCAN+rVV10 put 28 of 38 like pairs (74%) in the measured order, where the mark was 75% and chance gives 50%. Those cases rest on seven slabs, and no other ligand or sort of surface was tested. With two or more ligands on the atom, one search alone can miss a far lower form. "], "members": [{"member": "amorphous AlF₃", "note": "[surface] + 2 Sn(acac)₂ → [vacancy] + AlF(acac)₂ + 2 SnF(acac). Its own record lists a doubt.", "r²SCAN+rVV10": 2.82, "HSE06-D3(BJ)": 2.37, "rev-vdW-DF2": 2.3, "RPBE": 0.78, "ωB97M-V": 2.72}, {"member": "α-AlF₃(01-12) at its fivefold site", "note": "[surface] + 2 Sn(acac)₂ → [vacancy] + AlF(acac)₂ + 2 SnF(acac). In r²SCAN+rVV10 the vacancy can heal by 0.7 eV.", "r²SCAN+rVV10": 4.13, "HSE06-D3(BJ)": 3.67, "rev-vdW-DF2": 3.37, "RPBE": 1.59, "ωB97M-V": 3.99}, {"member": "α-AlF₃(01-12) at its sixfold site", "note": "[surface] + 2 Sn(acac)₂ → [vacancy] + AlF(acac)₂ + 2 SnF(acac). In r²SCAN+rVV10 the vacancy can heal by 0.8 eV.", "r²SCAN+rVV10": 4.19, "HSE06-D3(BJ)": 3.74, "rev-vdW-DF2": 3.42, "RPBE": 1.67, "ωB97M-V": 4.05}, {"member": "α-AlF₃(01-12) with one added AlF₃ unit", "note": "[surface] + 2 Sn(acac)₂ → [vacancy] + AlF(acac)₂ + 2 SnF(acac).", "r²SCAN+rVV10": 1.95, "HSE06-D3(BJ)": 1.64, "rev-vdW-DF2": 1.46, "RPBE": 0.17, "ωB97M-V": 1.84}, {"member": "α-AlF₃(11-20)", "note": "[surface] + 2 Sn(acac)₂ → [vacancy] + AlF(acac)₂ + 2 SnF(acac). In r²SCAN+rVV10 the vacancy can heal by 0.9 eV.", "r²SCAN+rVV10": 2.71, "HSE06-D3(BJ)": 2.35, "rev-vdW-DF2": 2.13, "RPBE": 0.59, "ωB97M-V": 2.58}], "agreement": {"margin": 0.03, "all methods but RPBE": {"on_each_member's_sign": {"agree": 5, "disagree": 0}, "on_each_pair's_order": {"agree": 9, "disagree": 0, "too_close_to_tell": 1}}, "all methods": {"on_each_member's_sign": {"agree": 5, "disagree": 0}, "on_each_pair's_order": {"agree": 9, "disagree": 0, "too_close_to_tell": 1}}, "HSE06-D3(BJ) against r²SCAN+rVV10": {"on_each_member's_sign": {"agree": 5, "disagree": 0}, "on_each_pair's_order": {"agree": 9, "disagree": 0, "too_close_to_tell": 1}, "mean_difference": -0.406, "mean_absolute_difference_as_percent_of_the_mean_size": 12.8, "mean_absolute_difference_in_changes_between_members_as_percent_of_their_mean_size": 6.6}, "rev-vdW-DF2 against r²SCAN+rVV10": {"on_each_member's_sign": {"agree": 5, "disagree": 0}, "on_each_pair's_order": {"agree": 10, "disagree": 0}, "mean_difference": -0.624, "mean_absolute_difference_as_percent_of_the_mean_size": 19.7, "mean_absolute_difference_in_changes_between_members_as_percent_of_their_mean_size": 13.6}, "ωB97M-V against r²SCAN+rVV10": {"on_each_member's_sign": {"agree": 5, "disagree": 0}, "on_each_pair's_order": {"agree": 10, "disagree": 0}, "mean_difference": -0.124, "mean_absolute_difference_as_percent_of_the_mean_size": 3.9, "mean_absolute_difference_in_changes_between_members_as_percent_of_their_mean_size": 1.9}, "RPBE against r²SCAN+rVV10": {"on_each_member's_sign": {"agree": 5, "disagree": 0}, "on_each_pair's_order": {"agree": 10, "disagree": 0}, "mean_difference": -2.2, "mean_absolute_difference_as_percent_of_the_mean_size": 69.6, "mean_absolute_difference_in_changes_between_members_as_percent_of_their_mean_size": 33.9}}}]}